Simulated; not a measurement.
{"formula": "BaWO4", "space_group": "I4_1/a", "property": "surface energy and band edges", "of": {"face": "(1 0 1)", "termination": "Ba, with O at 0.24 Å beneath it as cut"}, "method": {"name": "r²SCAN on a slab, with HSE06 for the band edges that are marked so", "program": "dft", "known_error": "In our tests on ten faces, ionisation energies were on average 0.4 eV off in HSE06 and 0.8 in r²SCAN, and up to 1.1 and 1.7 too low (MgO), and seven faces' affinities 0.3 and 0.4 eV off on average, and up to 0.9 and 1.2; the surface energy is untested."}, "notes": ["The cut breaks 15.3 Ba–O (2.75 to 2.79 Å) bonds per nm², for the two new faces together.", "The slab is bare and stoichiometric. A learned potential (PET-OMat) chose its cut and starting positions, from which r²SCAN relaxed it, with its middle held. A reconstruction may have been missed.", "The values leave out spin–orbit coupling.", "The remaining notes are on the crystal's structure and ground state.", "In a wide-gap oxide of Ti, V, Nb, Ta, Mo or W, the gap in r²SCAN is typically 0 to 15% below the measured edge of absorption, by our tests."], "structure": {"origin_choice": 2, "cell": {"a": 5.644, "c": 12.683}, "sites": [["Ba", "4a", 0, 0.25, 0.125], ["W", "4b", 0, 0.25, 0.625], ["O", "16f", 0.125, 0.0197, 0.7036]], "relaxed_in": "r²SCAN", "starting_structure": "a calculated one from the Materials Project", "slab": {"atoms": 36, "thickness_A": 15.5, "surface_cell": {"a": 5.64, "b": 7.49, "gamma": 112.1}}}, "values": {"surface_energy_J_per_m2": 0.56, "ionisation_energy_eV": 5.91, "electron_affinity_eV": 0.66, "ionisation_energy_hse06_eV": 6.66, "electron_affinity_hse06_eV": 0.33, "tensile_surface_stress_averaged_over_directions_N_per_m": 0.1, "outer_atoms_move_out_from_slab_middle_A": {"Ba": -0.24}}, "ground_state": {"method": "r²SCAN", "program": "dft", "energy_above_hull_meV_per_atom": 0, "magnetic_order": "none"}, "notes_on_the_results": {"notes": ["The remaining notes are on the crystal's structure and ground state.", "The crystal's relaxation began in space group C2/c with 12 atoms in the primitive cell, and ended within 0.03 Å of the higher symmetry of space group I4_1/a."]}, "run_times": {"this_property": ["The learned potential PET-OMat, first guess at the structure, which DFT may not use (12 atoms): 9 s on 4 vCPUs (AMD EPYC).", "The learned potential PET-OMat, screening and relaxations of candidate slabs, 3 runs (at most 128 atoms): from 77 s (1 face) to 12 min (14 faces) on 16 vCPUs, summing to 14 min.", "r²SCAN relaxation in a fixed cell, 6 runs (9 k-points, cell with vacuum): from 33 s (24 atoms, 5 steps) to 5.3 min (60 atoms, 7 steps) on 16 vCPUs, summing to 11 min.", "r²SCAN single point, 7 runs: from 5 s (12 atoms, 60 k-points) to 30 s (24 atoms, 16 k-points, cell with vacuum) on 4 vCPUs (AMD EPYC), summing to 1.7 min.", "r²SCAN single point, 5 runs (cell with vacuum): from 7 s (24 atoms, 12 k-points) to 32 s (60 atoms, 9 k-points) on 16 vCPUs (AMD EPYC), summing to 92 s.", "r²SCAN single point with band energies, 3 runs (cell with vacuum): from 24 s (36 atoms, 16 k-points, bands at 38 k-points) to 77 s (60 atoms, 9 k-points, bands at 20 k-points) on 16 vCPUs (AMD EPYC), summing to 2.1 min.", "r²SCAN single point with band energies (12 atoms, 32 k-points, bands at 1 k-point): 6 s on 4 vCPUs (AMD EPYC).", "HSE06 single point with band energies (12 atoms, 32 k-points, bands at 6 k-points): 41 s on 16 vCPUs (AMD EPYC).", "HSE06 single point, 3 runs (cell with vacuum): from 96 s (24 atoms, 9 k-points) to 16 min (36 atoms, 4 k-points) on 16 vCPUs (AMD EPYC), summing to 20 min.", "Together these used 13 vCPU-hours.", "These runs were for 3 cuts of its faces together."]}}